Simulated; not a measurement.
{"step": "Ta(NH3)Br2* → Ta(HBr)(NH2)Br*", "face": "ε-TaN(10-11)", "about": "Part of a network of reactions for the thermal atomic layer deposition of TaN on itself. The slab was cut from the crystal at rev-vdW-DF2's lattice (a = 5.210, c = 2.913 Å), and is 9.2 Å thick, with its lowest 58% of atoms held and N outermost. In rev-vdW-DF2 it had the lowest surface energy of 12 endings with the film's own formula, of 4 low-index faces that aren't polar, each in its smallest cell. In rev-vdW-DF2's tests of this slab with Cl, CO and an adatom, a finer k-mesh than the energies' moved an energy of adsorption by up to 0.02 eV (0.7%), a wider cell (where the site was the same) by 0.006 eV (0.3%), and more held layers by 0.03 eV (1.1%), where the percentages are of those energies' mean size. Vibrations are taken on a rigid slab, so by the reduced mass the stretch of a bond to one of its N, other than H's, can be a quarter or more too low. The film is taken to be this form of the crystal, though it may grow in another, or be amorphous.", "method": "Plane-wave PAW DFT in our DFT code. rev-vdW-DF2 made the structures and vibrations, from starts that learned potentials proposed, and r²SCAN+rVV10, optB88-vdW and RPBE are single points on those structures. optB88-vdW is close kin to rev-vdW-DF2, so their agreement shows little, and RPBE has no dispersion, so it binds large fragments too weakly. A star marks what is adsorbed. Each fragment is alone in its cell on a clean face, where a film that grows is crowded and rough. Energies are electronic, with no zero-point energy unless they say so. The slab is Ta48N48, with its lowest 56 atoms held, in a cell of 1.12 nm² by 27.5 Å, with a dipole correction. Its k-mesh is 2×2 shifted for structures and 3×3 shifted for energies, which are extrapolated from a Gaussian smearing of 0.2 eV. Each energy had a search for lower electronic states. rev-vdW-DF2's also tested for a magnet, and the other methods have spin only where it found one. Wavenumbers are with the slab held still, so by the reduced mass the stretch of a bond to one of its atoms is too low, by up to about half where that atom is much the lighter. Reactants and products are each at their lowest found, and apart, from runs that aren't among those timed here. Atoms count as bonded within 1.22 times the sum of their covalent radii plus 0.1 Å, and hollows of different stacking aren't told apart.", "search": "The learned potential PET-MAD began 18 scans and 40 guesses with the bonds half made, and refined the lowest, which it also tried at 24 other places. Another learned potential climbed from 32 copies of the lowest tops. DFT tried 4 of the lowest paths, and a lower one may exist. Moves between sites and conformers are taken to be faster than the step. One calculator jumped between all these structures, which is the likely cause of any warning on its trajectory's energy.", "known_errors": ["Against 15 barriers of small molecules on Ru, Rh, Ir and NiAl, derived from measurements (three are those of functionals that match molecular beams, one of them RPBE), the mean absolute error was 0.41 eV (46% of the mean size) in rev-vdW-DF2, 0.50 (55%) in r²SCAN+rVV10, 0.35 (39%) in optB88-vdW and 0.16 (18%) in RPBE. On average rev-vdW-DF2 put the 7 from the gas 0.56 eV (77%) too low, the 5 splittings on the surface 0.29 eV (31%) too low and the 3 recombinations 0.28 eV (22%) too high. In rev-vdW-DF2, 29 differences between them of over 0.2 eV (0.87 on average) were 58% off, and 86% had the right sign. So rev-vdW-DF2 missed our pass mark (0.2 eV and 25%, with differences under 50% off and 85% right in sign). RPBE met it. Trends between faces are barely tested. No measured case had a halogen, a precursor or a large ligand, or was on Mo or a silicide.", "In all 26 whole reactions that were checked against tabulated enthalpies (of metal halides, carbonyls and RuO₄), all four methods put the way from the gaseous precursor to the film too far uphill, by a mean 1.6 to 1.9 eV a molecule (47% to 57% of the mean size). Their spread doesn't show this error, and how it's shared among the steps is unknown.", "A random 162 steps were searched again on PET-MAD alone, about three times as hard and from another seed. In rev-vdW-DF2 its top was over 0.1 eV lower (about 14% of a typical barrier) in 24, and that much higher in 11. Only 10 of the lower ones were converged saddles that lead to the products, and those were at most 0.5 eV lower.", "As a test of the program alone, VASP made r²SCAN+rVV10 single points on the same structures for 1099 steps of smaller fragments without spin. Its barriers differed from our DFT code's by a mean 0.004 eV (0.6% of their mean size), and by at most 0.03."], "outcome": "The top is a saddle that was converged on DFT's forces, with a negative curvature along its mode. DFT relaxations from its two sides gave the structures before and after it. Those could stop at 0.05 eV/Å, so either may be a shelf and no true minimum.", "top_above_the_reactants_eV": {"rev-vdW-DF2": 2.11, "r²SCAN+rVV10": 2.26, "optB88-vdW": 2.07, "RPBE": 1.93, "range": "0.33 eV, 16% of their mean size (0.19 eV without RPBE)"}, "reaction_energy_eV": {"rev-vdW-DF2": 1.3, "r²SCAN+rVV10": 1.35, "optB88-vdW": 1.29, "RPBE": 1.19, "range": "0.16 eV, 12% of their mean size (0.06 eV without RPBE)", "signs": "agree"}, "rates": {"about": "By transition-state theory, at kT/h over the highest in free energy of the top and the two sides, with no tunnelling, diffusion or count of equivalent paths. Where two fragments meet, a constant is per site, and is to be multiplied by both coverages. The adsorbate's atoms vibrate harmonically on a rigid slab, with imaginary modes and those under 50 cm⁻¹ raised to that, which understates the entropy of what is loosely bound.", "°C": [200, 300, 400], "forward": {"rev-vdW-DF2_zero_point_change_to_the_top_eV": -0.16, "rev-vdW-DF2_prefactor_over_the_top_at_300_°C_per_s": "1.8e+12", "log10_rate_constant_per_s": {"rev-vdW-DF2": [-8.6, -4.9, -2.4], "r²SCAN+rVV10": [-10.2, -6.3, -3.5], "optB88-vdW": [-8.2, -4.6, -2.1], "RPBE": [-6.6, -3.3, -1.0], "range": [3.6, 3.0, 2.5], "range_without_RPBE": [2.0, 1.7, 1.4]}}, "backward": {"rev-vdW-DF2_zero_point_change_to_the_top_eV": -0.02, "rev-vdW-DF2_prefactor_over_the_top_at_300_°C_per_s": "7.7e+12", "log10_rate_constant_per_s": {"rev-vdW-DF2": [4.3, 5.9, 6.9], "r²SCAN+rVV10": [3.3, 5.0, 6.2], "optB88-vdW": [4.6, 6.1, 7.2], "RPBE": [5.2, 6.6, 7.6], "range": [1.9, 1.6, 1.4], "range_without_RPBE": [1.3, 1.1, 1.0]}}}, "in_rev-vdW-DF2": {"apart": {"Ta(NH3)Br2*": "Ta to 2 N and 5 Ta; Br to 2 Ta; Br to 1 Ta", "Ta(HBr)(NH2)Br*": "Ta to 2 N and 4 Ta; N to 1 Ta"}, "along_the_path": {"before": {"eV_against_the_top_on_the_structures_mesh": -1.57, "parting_N4–H7_Å": 1.03, "forming_Br3–H7_Å": 2.93, "bonded": "Ta to 1 N and 4 Ta; Br to 1 Ta"}, "top": {"eV_against_the_top_on_the_structures_mesh": 0.0, "parting_N4–H7_Å": 2.34, "forming_Br3–H7_Å": 1.45, "bonded": "Ta to 1 N and 4 Ta; Br to 1 Ta; N to 1 Ta"}, "after": {"eV_against_the_top_on_the_structures_mesh": -0.07, "parting_N4–H7_Å": 4.13, "forming_Br3–H7_Å": 1.48, "bonded": "Ta to 1 N and 4 Ta; Br to 1 Ta; N to 1 Ta"}}, "at_the_top": {"bonds_to_the_slab_Å": {"Ta1–N(s)": [2.09], "Ta1–Ta(s)": [2.72, 2.88, 2.91, 3.16], "Br2–Ta(s)": [2.69], "N4–Ta(s)": [2.25]}, "own_bonds_Å": {"Ta1–Br2": 2.7, "Ta1–Br3": 2.9, "Ta1–N4": 2.16, "N4–H5": 1.03, "N4–H6": 1.03, "Br3–H7": 1.45}, "bader_charge_e": -0.11, "bader_charges_e": {"Ta1": 1.02, "Br2": -0.6, "Br3": -0.15, "N4": -1.25, "H5": 0.36, "H6": 0.36, "H7": 0.17}, "work_function_eV": {"clean": 4.28, "with_it": 3.71}, "d_band_centre_of_the_bonded_atoms_when_clean_eV": 0.9, "largest_move_of_a_slab_atom_Å": 0.29, "wavenumbers_cm-1": "269i 24 42 55 73 92 115 122 153 187 206 250 363 482 669 708 769 1491 2296 3303 3397", "structure_Å": "Ta1 0.00 0.00 1.16; Br2 -0.50 2.43 2.23; Br3 0.24 -1.30 3.74; N4 -2.10 -0.31 1.53; H5 -2.54 -1.23 1.63; H6 -2.65 0.38 2.06; H7 -1.18 -1.09 3.53; Ta(s) 1.10 0.24 -1.32; Ta(s) -2.27 0.18 -0.66; Ta(s) -0.21 2.72 -0.44; Ta(s) -0.23 -2.30 -0.56; N(s) 1.40 -1.26 0.25"}}, "run_times": ["a search for a fragment's poses with the learned potential PET-MAD (103 atoms): 752 s on 16 vCPUs (AMD EPYC).", "a search for a step's saddles with the learned potential PET-MAD (103 atoms): 2,496 s on 16 vCPUs (Intel Xeon).", "rev-vdW-DF2 search for a saddle and its ends in our DFT code, with the learned potential PET-MAD choosing the steps (103 atoms): 5,026 s on 16 vCPUs (AMD EPYC).", "rev-vdW-DF2 relaxation of a slab in our DFT code (96 atoms): 72 s on 16 vCPUs (AMD EPYC).", "rev-vdW-DF2 single point on a slab in our DFT code, with a search for lower electronic states, 3 runs (96 to 103 atoms): 88 to 1,861 s each on 16 vCPUs (AMD EPYC, Intel Xeon).", "r²SCAN+rVV10 single point on a slab in our DFT code, with a search for lower electronic states, 2 runs (96 to 103 atoms): 280 to 289 s each on 16 vCPUs (AMD EPYC).", "optB88-vdW single point on a slab in our DFT code, with a search for lower electronic states, 2 runs (96 to 103 atoms): 103 to 127 s each on 16 vCPUs (AMD EPYC, Intel Xeon).", "RPBE single point on a slab in our DFT code, with a search for lower electronic states, 2 runs (96 to 103 atoms): 96 to 103 s each on 16 vCPUs (AMD EPYC, Intel Xeon).", "searches for saddles and their ends with a learned potential, and not DFT (103 atoms): 49 s on one shared H100.", "rev-vdW-DF2 force constants of an adsorbate by finite differences in our DFT code, 2 runs (103 atoms): 850 to 1,272 s each on 16 vCPUs (AMD EPYC)."]}